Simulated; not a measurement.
{"formula": "HfTi3O8", "space_group": "P-1", "property": "vacancy", "of": {"defect": "O vacancy", "site": ["O", "2i", 0.4411, 0.1368, 0.5934], "charge": 0}, "method": {"name": "r²SCAN supercell, relaxed in a fixed cell", "program": "dft", "known_error": "In 25 pure metals the vacancy's energy was 0.3 eV from the measured one on average and up to 1.1 eV off, and O's in twelve oxides 0.8 eV and up to 1.9; no alloy or metallic compound was checked, and of magnetic compounds only two oxides, whose O vacancies were 0.3 and 0.9 eV too high."}, "notes": ["It is in a supercell of 96 atoms that repeats every 10.3 Å.", "In the compound the chemical potential of O is at most its element's, and wherever it is lower, the vacancy costs less by as much.", "Only the neutral defect was calculated, though in a crystal with a gap a charged one may cost less.", "An element's sites are numbered in the order in which the structure lists them.", "The values leave out spin–orbit coupling.", "The remaining notes are on the crystal's structure and ground state.", "The gap in r²SCAN is typically 20 to 30% too narrow, by our tests."], "structure": {"cell": {"a": 4.891, "b": 5.16, "c": 9.853, "alpha": 91.16, "beta": 90.99, "gamma": 99.23}, "sites": [["Hf", "2i", 0.2148, 0.2923, 0.228], ["Ti", "2i", 0.2172, 0.2761, 0.7245], ["Ti", "2i", 0.2349, 0.7904, 0.5234], ["Ti", "2i", 0.2372, 0.7901, 0.0265], ["O", "2i", 0.0377, 0.0412, 0.3764], ["O", "2i", 0.0461, 0.0427, 0.8702], ["O", "2i", 0.0598, 0.5562, 0.3781], ["O", "2i", 0.0687, 0.5327, 0.881], ["O", "2i", 0.4231, 0.6312, 0.6524], ["O", "2i", 0.4411, 0.1368, 0.5934], ["O", "2i", 0.4409, 0.6567, 0.1605], ["O", "2i", 0.4441, 0.1448, 0.0863]], "relaxed_in": "r²SCAN", "starting_structure": "an ordered model of a disordered alloy, made by putting other elements into a structure from the Materials Project or the Crystallography Open Database and relaxing it with the learned potential PET-OMat"}, "values": {"formation_energy_with_its_atom_put_in_its_element_eV": 4.77, "the_same_with_no_atom_moved_eV": 5.31, "element_as": "O₂ molecules", "change_of_net_moment_muB": 0.0}, "ground_state": {"method": "r²SCAN", "program": "dft", "energy_above_hull_meV_per_atom": 50, "magnetic_order": "none"}, "notes_on_the_results": {"notes": ["Of the sites that DFT relaxed, the cheapest is O6.", "Relaxing moves the nearest atoms: 3 Ti by 0.08 to 0.20 Å outwards.", "Some of its spins oppose each other, with up to 0.3 μB on one atom. The crystal's gap in r²SCAN is 2.87 eV, and the vacancy leaves 2.0 electrons in it, about 2.6 eV above the valence band. In so small a cell, the vacancy's energy can lie 0.5 eV from a lone one's.", "A learned potential (PET-OMat) gave DFT its first guesses, and found no other low minimum by pushing the atoms around this vacancy. Also relaxed: O8, 0.33 eV higher (its largest move is O's 0.22 Å and its highest filled level lies about 2.8 eV above the valence band); O1, 0.35 eV higher (its largest move is O's 0.16 Å and its highest filled level lies about 2.2 eV above the valence band); O3, 0.47 eV higher (its largest move is O's 0.20 Å and its highest filled level lies about 2.3 eV above the valence band); O4 from its first guess, 0.47 eV higher; O4 from the undistorted crystal, 0.51 eV higher; O2, 0.55 eV higher; O5, 0.58 eV higher; O7 from its first guess, 0.59 eV higher; O7 from the undistorted crystal, 0.77 eV higher."]}, "run_times": {"this_property": ["The learned potential PET-OMat, relaxations of a supercell with a vacancy (95 atoms, 8 defect positions): 2.9 min on 16 vCPUs (AMD EPYC).", "r²SCAN relaxation in a fixed cell, 18 runs (8 k-points): from 53 s (95 atoms, 6 steps) to 5.1 min (95 atoms, spin-polarised, 14 steps) on 16 vCPUs, summing to 39 min.", "r²SCAN single point, 41 runs: from 10 s (24 atoms, 108 k-points) to 3.9 min (95 atoms, 3×3×3 k-mesh, spin-polarised) on 16 vCPUs (AMD EPYC), summing to 61 min.", "r²SCAN single point (24 atoms, 32 k-points): 16 s on 4 vCPUs (AMD EPYC).", "Together these used 28 vCPU-hours.", "Its runs, timed or not, include those on the perfect crystal, but not any shared ones behind its element's energy."]}}